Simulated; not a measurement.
{"formula": "La3Sc2Zn3", "space_group": "Immm", "property": "magnetic ground state among collinear orders", "method": {"name": "r²SCAN", "program": "dft", "known_error": "On metals with no moment on V to Ni or in an f shell in our tests, it told rightly whether a magnet has a net moment or is an antiferromagnet in 4 of 7, gave moments to 7 of 18 that have no magnetic order, and made weak magnets' moments several times too large. Its competing phases and elements may have used any of our builds. Put on one zero, their energies agreed within 0.13 meV per atom in nine of ten, but about one magnetic run in fifty ended in another state."}, "notes": ["The moments are spins alone, and a site's is that within a sphere whose radius is about 0.4 of its atom's shortest bond.", "A label such as La1 counts that element's sites, in the structure's order."], "caution": "Some of these results are doubtful; see the notes after them.", "structure": {"cell": {"a": 3.612, "b": 5.338, "c": 21.46}, "sites": [["La", "2a", 0, 0, 0], ["La", "4j", 0.5, 0, 0.3777], ["Sc", "4i", 0, 0, 0.2343], ["Zn", "2c", 0.5, 0.5, 0], ["Zn", "4j", 0.5, 0, 0.1339]], "relaxed_in": "r²SCAN", "starting_structure": "a calculated one from the Alexandria database"}, "values": {"magnetic_order": "antiferromagnetic", "kind_of_order_is_decided_in_this_method": false, "net_moment_μB_per_formula_unit": 0.0, "site_moments_μB": {"La1": [0.03, -0.03], "La2": [0.07, -0.07], "Sc": [0.16, -0.16]}, "list_of_orders": [{"order": "parallel spins", "energy_meV_per_magnetic_atom": 0}, {"order": "the ground state's order (spins opposed in half of the Sc–Sc pairs at 3.29 Å and none at 10.06 Å)", "energy_meV_per_magnetic_atom": 0.6}, {"order": "spins opposed in none of the Sc–Sc pairs at 3.29 Å and all at 10.06 Å", "energy_meV_per_magnetic_atom": 2.5}, {"order": "spins opposed in half of the Sc–Sc pairs at 3.29 Å and all at 10.06 Å", "energy_meV_per_magnetic_atom": 5.8}]}, "ground_state": {"method": "r²SCAN", "program": "dft", "energy_above_hull_meV_per_atom": 67}, "notes_on_the_results": {"notes": ["By their coarse meshes of k-points, the list's energies can be several meV off.", "The magnetic order is undecided, since the lowest states are too close to rank with confidence. One of them has a net moment of 1.2 μB per formula unit, and the values are for another. Spins are opposed in half of the Sc–Sc pairs at 3.29 Å and in none at 3.61 Å. The spins form (011) layers 2.4 to 2.8 Å apart, two up and two down. DFT often gives a metal weak moments that the real one lacks, so this one's may not be real.", "This is the lowest state found from 12 collinear starts. The list's distances and energies, per Sc, are from rougher runs with fewer k-points, on the structure relaxed from parallel spins. With the full k-points, and relaxed only where that promised a gain, this state lies 1.6 meV per Sc below parallel spins. Relaxing this order promised next to no gain, so its structure is the one to which the parallel start relaxed. The list leaves out the state without moments, which lies at +10.8."]}}